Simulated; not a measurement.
{"formula": "MnIrAl2", "space_group": "I4/mmm", "property": "magnetocrystalline anisotropy and orbital moments", "method": {"name": "r²SCAN with spin–orbit coupling, in the projected form, by second variation, summed by tetrahedra", "program": "dft", "known_error": "On 20 ferromagnetic metals in our tests, given their measured structures and orders, it had the measured easy direction for 16 and the anisotropy constant within a factor of two for 10, but another order can reverse its sign. r²SCAN has no unique form for spins that can tilt. On 60 random magnets with small cells, in the DFT code but with smearing, older PAW data and coarser k-meshes, the spin–orbit part in its multicollinear form, which we trust less, differed from the projected form's by a median of 21%, and had the other sign for 6. In the projected form, second variation came within 10% of self-consistent runs for 56 of the 58 of those that had both."}, "notes": ["With so heavy an element, second variation can be a third off a self-consistent result.", "The remaining notes are on the crystal's structure and ground state.", "r²SCAN can give a metal moments that are too large, or that the real one lacks, and can choose the wrong order."], "structure": {"cell": {"a": 4.049, "c": 6.674}, "sites": [["Mn", "2a", 0, 0, 0], ["Ir", "2b", 0, 0, 0.5], ["Al", "4d", 0, 0.5, 0.25]], "relaxed_in": "r²SCAN", "starting_structure": "a calculated one from the Alexandria database"}, "values": {"anisotropy_constant_MJ_per_m3": -13.0, "anisotropy_energy_meV_per_magnetic_atom": -4.4, "easy_plane_at_right_angles_to": "c", "direction_is_clear_of_the_k_point_error": true, "orbital_moments_μB": {"spins along c": {"Mn": 0.069}, "spins along a": {"Mn": 0.042}}}, "ground_state": {"method": "r²SCAN", "program": "dft", "energy_above_hull_meV_per_atom": 29, "magnetic_order": "antiferromagnetic"}, "notes_on_the_results": {"notes": ["In the calculated order, spins are parallel out to 4.05 Å, and opposed in all of the Mn–Mn pairs at 4.40 Å and in none at 5.73 Å. The real crystal's pattern can be another.", "Spin–orbit coupling is added to the collinear state by second variation. In r²SCAN the spin moments within atomic spheres are Mn ±3.35 μB.", "The spins lie in the plane at right angles to c. Along c they cost 4.43 meV per magnetic atom more, so K = −12.97 MJ/m³, to within about 0.28 from the k-points and how they are summed.", "In meV per magnetic atom, the energy along a less that along c is made of −4.19 from spin–orbit coupling in second variation with smearing, −0.19 from removing the smearing and −0.05 from the dipolar fields between the atoms (without a sample's shape). Half the change in each element's spin–orbit energy is Mn +0.77, Ir −4.51, Al +0.01. That splits what two elements cause together equally between them, and would add up to the first part if second order were exact.", "Orbital moments are means over a site's atoms, projected on orthogonalised (Löwdin) atomic orbitals, in second variation, and positive where parallel to the atom's spin.", "The dipolar part is summed over the spin density of the run without spin–orbit coupling. It leaves out each atom's field on itself, taking an atom to be all the points that lie nearest to it.", "In its projected form, r²SCAN sees the spin density only along the direction that is being tested, so a tilt of the spins away from that direction has no exchange field.", "The finest k-mesh has 3,456 points. The directions' energies are summed on it by tetrahedra, which have no smearing but converge more slowly with the k-mesh. The density, the spin and orbital moments and the elements' shares have a Gaussian smearing of 0.1 eV. The PAW data and the cutoff, of 627 eV, are the defaults of the DFT code.", "The anisotropy is for 0 K, and includes the dipolar energy. We haven't tested the orbital moments against measurements. The anisotropy belongs to the distorted crystal, and can be quite different in space group Fm-3m, with which the relaxation began.", "The remaining notes are on the crystal's structure and ground state.", "The crystal's relaxation began in space group Fm-3m with 4 atoms in the primitive cell, and didn't keep that symmetry."]}, "run_times": {"this_property": ["r²SCAN single point (8 atoms, 432 k-points, spin-polarised): 22 s on 4 vCPUs (Intel Xeon).", "NumPy and SciPy, dipolar sum over the spin density: 4 s on 4 vCPUs (Intel Xeon).", "r²SCAN single point with force-theorem magnetic anisotropy, continued from the converged state (8 atoms, 432 k-points, 3,456-point k-mesh for the non-self-consistent bands, spin-polarised): 4.4 min on 4 vCPUs (Intel Xeon).", "Together these used 19 vCPU-minutes."]}}